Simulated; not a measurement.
{"formula": "MoRu2Zn", "space_group": "P4/mmm", "property": "Bader charges", "method": {"name": "r²SCAN, with Bader's analysis of the density", "program": "our DFT code", "known_error": "In our tests on over 100 crystals, our DFT code's and VASP's mean charges of an element differed by 0.01 e in the median, and by about 0.3 e at most, in perchlorates, where our DFT code's match a calculation with all the electrons."}, "notes": ["A Bader charge is not an oxidation state: in a salt it's usually smaller, and in an alloy it also counts how the atoms share the space.", "Our own script averages the atoms' charges, and gives any maximum of the density on a bond between two like atoms of a non-metal or metalloid to those atoms.", "Electrons between the atoms, as in an electride, count as an atom's unless the density has a maximum there."], "values": {"mean_charges_e": {"Mo": 0.83, "Ru": -0.56, "Zn": 0.29}, "mean_basin_volumes_Å3": {"Mo": 12.9, "Ru": 16.1, "Zn": 11.0}}, "structure": {"cell": {"a": 3.063, "c": 5.982}, "sites": [["Mo", "1a", 0, 0, 0], ["Ru", "2h", 0.5, 0.5, 0.2513], ["Zn", "1b", 0, 0, 0.5]], "relaxed_in": "r²SCAN", "starting_structure": "a calculated one from the Alexandria database"}, "ground_state": {"method": "r²SCAN", "program": "our DFT code", "energy_above_hull_meV_per_atom": 45, "magnetic_order": "none"}, "notes_on_the_results": {"notes": ["The remaining notes are on the crystal's structure and ground state.", "The crystal lies 45 meV per atom above another structure of this formula, one built by analogy with a form of WRu₂Zn, in space group Fm-3m."]}, "run_times": {"this_property": ["Our DFT code, r²SCAN single point with Bader charges (4 atoms, 3,600 k-points): 25 s on 4 vCPUs (Intel Xeon)."]}}